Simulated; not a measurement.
{"material": "amorphous HfO₂", "defect": "interstitial Ti", "method": "These results are calculated by density functional theory, in the hybrid HSE06 unless a key names another functional. The film is modelled by 6 periodic cells, with no surface, which were chosen from 12 for a low energy and a wide gap. First the learned potential PET-MAD-S 1.6 quenched them from the melt at about 70 K/ps, with springs to keep hot anions from pairing. r²SCAN then aged each by keeping whichever of over 100 local disturbances lowered it, and r²SCAN+rVV10 relaxed it to zero stress. Plain r²SCAN then relaxed its atoms once more. Each site is a random hollow of a cell. The film only relaxes about the defect, and isn't melted or annealed with it, so an impurity that was there during growth may be bonded otherwise. The search can move the defect by a bond or more, and to another place at each charge. Our plane-wave PAW DFT code relaxed each charge at fixed volume and spin, first in r²SCAN (500 eV) from distorted starts and from the neighbouring charges' structures, and then in HSE06 (450 eV) from the best of those, at Γ. Spin–orbit coupling and zero-point motion are left out. Charged cells have Kumagai and Oba's correction, and vertical levels that of Gake et al., both in our own code, with the film's dielectric constants from perturbation theory in r²SCAN, at Γ in one to three of its cells.", "known_error": "In our tests, mostly on vacancies, H and main-group guests in oxides and nitrides, a site's thermodynamic level in HSE06 moved by 0.05 eV in VASP at the same structures (root mean square), by 0.2 in a cell four times as large, and by 0.2 with 60% more starts, which moved a mean of six sites by 0.1. Most hardly moved, and a few by 1 eV or more. Those starts moved HSE06's vertical levels by 0.4 eV, and formation energies in both HSE06 and r²SCAN by 0.2, apart from two sites in Si₃N₄. Where we compared them, HSE06's gaps of such cells lay from about 1.5 eV under measured ones (SiO₂ and AlN) to about 1 over (Nb₂O₅), so whether a level near an edge is in a real film's gap isn't settled.", "check_against_measurements": "In HSE06, eleven vertical levels in amorphous oxides were 0.9 eV from measured absorption, photoemission and detrapping energies (root mean square), which misses our bar of 0.6, though an absorption also has the attraction that these leave out. The error in a change was 1.2 eV, against 2.1 for predicting none. HSE06's thermodynamic levels in two silicate glasses failed against redox potentials in melts: under 80% of pairs were in order, and changes were worse than predicting none. A melt compensates each charge and these cells don't, and the errors follow the defect's charge, by about 1 eV for each unit.", "definitions": "A level is the Fermi level at which two relaxed charges are equal in energy, whatever barrier lies between them. A vertical level keeps the atoms of its first charge, and has no attraction between electron and hole. Each method's edges are its own highest filled and lowest empty levels of the same cell with nothing added. They can be tail states, and they and the film's own traps can lie on the miscoordinated atoms that a fast quench leaves. U is the level at which a charge gains an electron less that at which it loses one. It is given only at sites where every carrier is on or beside the defect, and the spin on the Ti changes in both steps with no bond between anions made or broken, so its mean needn't be the difference of the mean levels. A carrier counts as spread if under about half of it lies in a sphere of 15 atoms' volume. So small a cell can't hold a shallow, hydrogen-like state. A state with no unpaired electron is spin-restricted. Each method has its own state of each charge, which is the lowest that it found, except that one with a spread carrier has to be 0.7 eV lower to count, and one with a carrier trapped elsewhere 0.5 eV. Charges that weren't tried can be lower, as the film itself can trap further carriers. A bond is any contact within 0.45 Å of the covalent radii's sum that no third atom bridges at over 80°. Formation energies have the Fermi level at the method's own valence edge, and exchange atoms with ω-Ti. They leave out what the glass itself gained, where undoing the defect shows a gain. If the Ti held all the change, its formal valence would be the charge. An atom's spin or share is that in its Voronoi cell.", "charges_tried": ["+4", "+3", "+2", "+1", "0"], "site": "4 of 6", "place_angstrom": [2.59, 10.2, 0.06], "the_host_cells_atoms_by_number_of_bonds_in_r2scan": {"Hf": {"5": 1, "6": 12, "7": 23}, "O": {"2": 1, "3": 48, "4": 23}}, "structure_before_relaxing_made_from_the_r2scan_host": {"lattice_angstrom": [[10.731, 0.354, -0.204], [0.352, 11.184, -0.263], [-0.196, -0.263, 11.079]], "positions_angstrom": {"Hf1": [8.15, 4.39, 10.36], "Hf2": [6.52, 8.17, 0.96], "Hf3": [5.05, 9.75, 4.28], "Hf4": [5.68, 4.62, 1.51], "Hf5": [9.13, 2.59, 6.93], "Hf6": [9.93, 0.0, 9.22], "Hf7": [9.82, 0.9, 3.98], "Hf8": [9.76, 9.43, 1.29], "Hf9": [4.0, 7.22, 2.78], "Hf10": [4.37, 0.43, 7.4], "Hf11": [1.1, 4.89, 3.71], "Hf12": [6.21, 9.71, 9.57], "Hf13": [2.88, 9.16, 7.96], "Hf14": [6.88, 1.65, 9.15], "Hf15": [8.8, 4.62, 2.67], "Hf16": [0.75, 5.02, 8.54], "Hf17": [2.84, 2.95, 1.49], "Hf18": [4.22, 3.53, 9.6], "Hf19": [8.93, 1.56, 1.19], "Hf20": [5.09, 0.73, 1.25], "Hf21": [7.72, 10.66, 6.11], "Hf22": [0.79, 6.07, 0.69], "Hf23": [3.02, 6.62, 5.92], "Hf24": [1.5, 8.84, 3.81], "Hf25": [3.48, 6.77, 10.52], "Hf26": [1.32, 0.41, 6.57], "Hf27": [8.81, 7.66, 9.38], "Hf28": [3.44, 3.35, 5.3], "Hf29": [8.58, 8.11, 4.08], "Hf30": [6.67, 1.88, 3.67], "Hf31": [6.2, 4.93, 4.94], "Hf32": [9.03, 5.56, 6.01], "Hf33": [1.25, 0.03, 1.23], "Hf34": [10.7, 8.42, 6.75], "Hf35": [1.67, 1.64, 9.66], "Hf36": [5.88, 6.75, 8.15], "O37": [5.63, 9.95, 0.49], "O38": [5.1, 6.67, 1.01], "O39": [7.47, 6.11, 9.5], "O40": [10.81, 1.42, 2.28], "O41": [2.19, 3.48, 8.79], "O42": [7.95, 0.95, 5.09], "O43": [9.07, 11.05, 2.36], "O44": [10.54, 1.93, 5.62], "O45": [8.76, 2.49, 3.21], "O46": [7.03, 6.04, 6.59], "O47": [2.13, 6.72, 3.82], "O48": [0.91, 9.97, 7.49], "O49": [4.83, 2.74, 2.04], "O50": [7.5, 5.55, 1.09], "O51": [7.88, 6.13, 4.14], "O52": [3.53, 10.28, 5.97], "O53": [2.49, 0.38, 8.3], "O54": [5.38, 7.78, 9.98], "O55": [5.5, 0.1, 5.78], "O56": [1.67, 4.58, 1.75], "O57": [1.22, 2.21, 0.44], "O58": [6.34, -0.13, 8.14], "O59": [2.55, 7.16, 1.2], "O60": [5.06, 2.26, 8.2], "O61": [8.18, 8.28, 2.1], "O62": [4.12, 7.58, 7.42], "O63": [6.98, 1.55, 1.65], "O64": [10.22, 4.3, 7.11], "O65": [2.44, 3.2, 3.6], "O66": [2.91, 1.73, 6.24], "O67": [9.73, 9.28, 8.5], "O68": [1.78, 5.71, 10.11], "O69": [10.23, 11.03, 0.0], "O70": [3.05, 0.75, 1.72], "O71": [9.72, 6.76, 7.74], "O72": [7.91, 3.78, 5.74], "O73": [10.1, 5.19, 10.02], "O74": [3.5, 1.85, 10.62], "O75": [8.49, 0.78, 7.7], "O76": [9.36, 9.54, 5.64], "O77": [4.84, 5.41, 3.28], "O78": [4.58, 10.01, 8.48], "O79": [1.73, 8.3, 5.84], "O80": [1.09, 10.66, 4.57], "O81": [3.34, 9.27, 3.18], "O82": [6.86, 3.97, 3.11], "O83": [3.91, 4.5, 0.41], "O84": [5.89, 0.49, 10.49], "O85": [5.64, 8.46, 2.71], "O86": [1.08, 9.51, 1.84], "O87": [5.39, 2.95, 4.89], "O88": [10.1, 4.61, 4.29], "O89": [6.19, 3.38, 10.49], "O90": [7.15, 8.39, 8.21], "O91": [10.33, 7.99, -0.09], "O92": [2.65, 8.36, 9.71], "O93": [4.42, 7.64, 4.81], "O94": [6.98, 9.12, 4.89], "O95": [10.78, 1.75, 8.21], "O96": [1.06, -0.29, 10.27], "O97": [4.49, 5.06, 6.08], "O98": [8.91, 12.51, 9.95], "O99": [8.02, 9.16, -0.31], "O100": [4.52, 5.47, 9.13], "O101": [-0.42, 8.39, 3.39], "O102": [1.52, 6.6, 7.56], "O103": [5.43, 0.21, 3.24], "O104": [2.0, 4.79, 5.6], "O105": [8.94, 3.34, 11.97], "O106": [10.29, 6.02, 2.15], "O107": [8.04, 3.32, 8.59], "O108": [10.03, 7.14, 5.25], "Ti109": [2.59, 10.2, 0.06]}}, "gap_in_hse06_ev": 5.55, "gap_in_r2scan_ev": 4.42, "levels": [{"charges": "+4/+3", "above_valence_edge_in_hse06_ev": 3.14, "below_conduction_edge_in_hse06_ev": 2.41, "above_valence_edge_in_r2scan_ev": 2.7}, {"charges": "+3/+2", "above_valence_edge_in_hse06_ev": 4.04, "below_conduction_edge_in_hse06_ev": 1.51, "above_valence_edge_in_r2scan_ev": 3.36}, {"charges": "+2/+1", "above_valence_edge_in_hse06_ev": 4.21, "below_conduction_edge_in_hse06_ev": 1.34, "above_valence_edge_in_r2scan_ev": 3.33}, {"charges": "+1/0", "above_valence_edge_in_hse06_ev": 5.12, "below_conduction_edge_in_hse06_ev": 0.43, "above_valence_edge_in_r2scan_ev": 4.17}], "vertical_levels": [{"from_charge": "+4", "to_charge": "+3", "above_valence_edge_in_hse06_ev": 4.42, "below_conduction_edge_in_hse06_ev": 1.13}, {"from_charge": "+3", "to_charge": "+4", "above_valence_edge_in_hse06_ev": 1.7, "below_conduction_edge_in_hse06_ev": 3.85}, {"from_charge": "+2", "to_charge": "+3", "above_valence_edge_in_hse06_ev": 2.37, "below_conduction_edge_in_hse06_ev": 3.18}, {"from_charge": "+1", "to_charge": "+2", "above_valence_edge_in_hse06_ev": 3.1, "below_conduction_edge_in_hse06_ev": 2.45}, {"from_charge": "0", "to_charge": "+1", "above_valence_edge_in_hse06_ev": 4.4, "below_conduction_edge_in_hse06_ev": 1.15}], "u_by_charge_in_hse06_ev": {"+3": 0.9, "+2": 0.17, "+1": 0.91}, "states_in_hse06": [{"charge": "+4", "unpaired_electrons": 0, "lowest_of_the_charges_tried_at_fermi_levels": "below 3.14 eV", "formation_energy_in_r2scan_ev": -12.13, "correction_included_in_hse06_ev": 2.05, "bonds_of_the_added_Ti": "O at 1.82, O at 1.83, O at 1.94, O at 2.07, O at 2.12 Å", "unpaired_electrons_tried_in_either_method": [0], "starts": {"HSE06": 1, "r²SCAN": 8}, "largest_force_ev_per_angstrom": 0.021, "relaxed_positions_of_atoms_that_moved_over_0.15_angstrom": {"Hf1": [8.19, 4.24, 10.25], "Hf2": [6.88, 7.56, 0.94], "Hf3": [5.28, 9.91, 3.84], "Hf4": [5.91, 4.26, 1.17], "Hf7": [9.6, 0.61, 4.08], "Hf8": [9.97, 9.43, 1.26], "Hf9": [4.13, 7.11, 2.73], "Hf10": [4.29, 0.26, 7.52], "Hf11": [1.09, 5.16, 3.73], "Hf12": [6.0, 9.55, 9.64], "Hf13": [2.8, 8.87, 7.83], "Hf14": [6.88, 1.48, 9.15], "Hf16": [0.84, 5.15, 8.49], "Hf17": [2.82, 3.38, 1.4], "Hf18": [4.15, 3.49, 9.32], "Hf20": [4.85, 0.99, 1.09], "Hf22": [0.48, 5.53, 0.54], "Hf23": [3.25, 6.67, 5.68], "Hf24": [1.83, 9.05, 3.81], "Hf25": [3.57, 6.52, 10.67], "Hf26": [1.21, 0.49, 6.82], "Hf29": [8.75, 8.19, 4.06], "Hf30": [6.63, 1.99, 3.56], "Hf31": [6.24, 4.86, 5.11], "Hf33": [1.91, 1.06, 3.56], "Hf35": [1.58, 1.67, 9.87], "Hf36": [5.92, 6.59, 8.11], "O37": [4.35, 10.38, 0.33], "O38": [5.23, 6.23, 1.25], "O40": [10.81, 1.42, 2.58], "O41": [2.22, 3.67, 8.71], "O42": [7.7, 0.83, 4.99], "O43": [8.95, 11.06, 2.18], "O44": [10.29, 1.73, 5.69], "O47": [2.14, 6.95, 3.72], "O48": [0.92, 9.96, 7.68], "O49": [4.72, 2.92, 2.08], "O50": [7.63, 5.56, 1.0], "O52": [3.16, 10.35, 6.41], "O53": [2.58, 1.17, 8.19], "O54": [5.29, 7.69, 10.31], "O55": [5.28, -0.13, 5.78], "O56": [2.08, 5.24, 1.86], "O57": [1.21, 3.35, 0.18], "O58": [6.22, -0.32, 8.2], "O59": [3.2, 7.94, 1.17], "O60": [5.13, 2.12, 8.17], "O61": [8.43, 8.17, 2.1], "O62": [4.28, 7.57, 7.21], "O63": [6.9, 1.98, 1.48], "O65": [2.26, 3.32, 3.54], "O66": [2.55, 1.7, 5.55], "O68": [1.66, 5.83, 10.27], "O69": [10.02, 10.91, -0.1], "O70": [2.78, 1.33, 1.8], "O73": [10.0, 5.06, 9.75], "O77": [4.48, 5.64, 4.12], "O78": [4.31, 9.97, 8.62], "O80": [1.16, 10.81, 4.6], "O81": [3.3, 10.47, 3.32], "O82": [6.76, 4.15, 3.12], "O83": [4.0, 4.58, 0.15], "O84": [5.91, 0.27, 10.59], "O85": [5.71, 8.43, 2.39], "O86": [1.32, 9.48, 1.65], "O90": [6.99, 8.31, 8.29], "O91": [10.23, 7.75, -0.06], "O92": [2.58, 8.37, 9.87], "O93": [4.03, 8.31, 4.4], "O94": [7.08, 9.15, 4.68], "O96": [1.11, -0.21, 10.5], "O97": [4.56, 4.92, 6.44], "O98": [8.96, 12.66, 9.98], "O99": [7.82, 8.99, -0.27], "O101": [-0.26, 8.87, 3.51], "O102": [1.61, 6.88, 7.74], "O103": [5.46, 0.36, 2.97], "O104": [2.06, 5.0, 5.58], "O107": [7.88, 3.27, 8.51], "O108": [10.18, 7.17, 5.17], "Ti109": [2.66, 9.72, 0.26]}}, {"charge": "+3", "unpaired_electrons": 1, "carriers": "on or beside the defect", "lowest_of_the_charges_tried_at_fermi_levels": "above 3.14 eV and below 4.04 eV", "formation_energy_in_r2scan_ev": -9.43, "correction_included_in_hse06_ev": 1.35, "bonds_of_the_added_Ti": "O at 1.98, O at 1.99, O at 2.02, O at 2.11, O at 2.30 Å", "atoms_with_most_spin": [{"atom": "Ti109", "spin": 0.92}], "unpaired_electrons_tried_in_either_method": [1], "starts": {"HSE06": 1, "r²SCAN": 11}, "largest_force_ev_per_angstrom": 0.032, "relaxed_positions_of_atoms_that_moved_over_0.15_angstrom": {"Hf1": [8.2, 4.22, 10.22], "Hf2": [6.87, 7.53, 0.96], "Hf3": [5.24, 9.89, 3.82], "Hf4": [5.9, 4.23, 1.16], "Hf7": [9.6, 0.54, 4.04], "Hf8": [9.9, 9.43, 1.24], "Hf9": [4.12, 7.04, 2.77], "Hf10": [4.29, 0.27, 7.49], "Hf11": [1.07, 5.11, 3.7], "Hf12": [5.94, 9.59, 9.74], "Hf13": [2.81, 8.87, 7.84], "Hf14": [6.88, 1.49, 9.11], "Hf16": [0.83, 5.13, 8.47], "Hf17": [2.81, 3.36, 1.37], "Hf18": [4.16, 3.51, 9.3], "Hf20": [4.87, 0.99, 1.06], "Hf22": [0.47, 5.52, 0.52], "Hf23": [3.12, 6.66, 5.73], "Hf24": [1.8, 9.03, 3.74], "Hf25": [3.54, 6.56, 10.66], "Hf26": [1.21, 0.47, 6.78], "Hf30": [6.64, 1.98, 3.55], "Hf31": [6.21, 4.83, 5.13], "Hf33": [1.9, 1.05, 3.52], "Hf35": [1.57, 1.71, 9.82], "O37": [4.57, 10.35, 0.23], "O38": [5.24, 6.2, 1.3], "O40": [10.79, 1.38, 2.54], "O41": [2.22, 3.67, 8.7], "O42": [7.7, 0.8, 4.97], "O43": [8.88, 11.08, 2.14], "O44": [10.28, 1.69, 5.64], "O47": [2.08, 6.91, 3.74], "O48": [0.93, 9.95, 7.66], "O49": [4.7, 2.92, 2.09], "O50": [7.63, 5.55, 0.99], "O52": [3.16, 10.35, 6.39], "O53": [2.57, 1.18, 8.14], "O54": [5.32, 7.65, 10.35], "O55": [5.27, -0.12, 5.75], "O56": [2.07, 5.22, 1.84], "O57": [1.19, 3.35, 0.16], "O58": [6.21, -0.3, 8.18], "O59": [3.19, 7.87, 1.23], "O60": [5.13, 2.12, 8.15], "O61": [8.42, 8.14, 2.12], "O62": [4.27, 7.56, 7.18], "O63": [6.88, 2.02, 1.47], "O65": [2.23, 3.28, 3.48], "O66": [2.56, 1.68, 5.5], "O68": [1.63, 5.84, 10.24], "O69": [9.99, 10.91, -0.12], "O70": [2.79, 1.28, 1.76], "O73": [10.01, 5.02, 9.73], "O77": [4.4, 5.55, 4.14], "O78": [4.31, 9.98, 8.59], "O80": [1.18, 10.8, 4.56], "O81": [3.28, 10.43, 3.24], "O82": [6.75, 4.15, 3.13], "O83": [4.0, 4.57, 0.14], "O84": [5.98, 0.31, 10.59], "O85": [5.7, 8.39, 2.43], "O86": [1.22, 9.38, 1.69], "O90": [6.95, 8.33, 8.34], "O91": [10.18, 7.72, -0.06], "O93": [3.98, 8.28, 4.4], "O94": [7.03, 9.14, 4.69], "O96": [1.05, -0.12, 10.45], "O97": [4.53, 4.84, 6.46], "O98": [8.98, 12.7, 9.96], "O99": [7.82, 8.99, -0.23], "O101": [-0.37, 8.99, 3.56], "O102": [1.66, 6.8, 7.64], "O103": [5.46, 0.34, 2.96], "O104": [2.02, 4.94, 5.56], "O107": [7.88, 3.28, 8.47], "Ti109": [2.69, 9.73, 0.34]}}, {"charge": "+2", "unpaired_electrons": 2, "carriers": "on or beside the defect", "lowest_of_the_charges_tried_at_fermi_levels": "above 4.04 eV and below 4.21 eV", "formation_energy_in_r2scan_ev": -6.08, "correction_included_in_hse06_ev": 0.8, "bonds_of_the_added_Ti": "O at 2.10, O at 2.11, O at 2.16, O at 2.20, O at 2.20, O at 2.23 Å", "atoms_with_most_spin": [{"atom": "Ti109", "spin": 1.47}], "other_minima": [{"uncorrected_energy_over_this_in_hse06_ev": 0.1, "unpaired_electrons": 2}, {"uncorrected_energy_over_this_in_hse06_ev": 0.21, "unpaired_electrons": 0}], "unpaired_electrons_tried_in_either_method": [0, 2], "starts": {"HSE06": 3, "r²SCAN": 16}, "largest_force_ev_per_angstrom": 0.036, "relaxed_positions_of_atoms_that_moved_over_0.15_angstrom": {"Hf9": [4.12, 7.12, 2.84], "Hf13": [2.83, 9.03, 8.17], "Hf17": [2.83, 3.16, 1.43], "Hf25": [3.62, 6.6, 10.59], "Hf26": [1.47, 0.26, 6.4], "Hf27": [8.76, 7.76, 9.29], "Hf33": [1.09, 0.23, 1.16], "O37": [5.42, 9.87, 0.49], "O38": [5.23, 6.56, 1.06], "O44": [10.53, 1.74, 5.77], "O53": [2.44, 0.67, 8.18], "O56": [1.81, 4.83, 1.74], "O59": [2.74, 7.33, 1.25], "O66": [2.97, 1.68, 6.03], "O67": [9.65, 9.39, 8.38], "O70": [3.04, 0.33, 1.52], "O76": [9.42, 9.64, 5.51], "O78": [4.4, 10.11, 8.57], "O80": [1.13, 10.65, 4.37], "O86": [1.23, 9.52, 1.67], "O92": [2.75, 8.42, 10.02], "O95": [10.54, 1.95, 8.5], "O101": [-0.34, 8.33, 3.26], "O102": [1.59, 6.83, 7.65], "Ti109": [3.34, 9.33, 0.96]}}, {"charge": "+1", "unpaired_electrons": 1, "carriers": "on or beside the defect", "lowest_of_the_charges_tried_at_fermi_levels": "above 4.21 eV and below 5.12 eV", "formation_energy_in_r2scan_ev": -2.75, "correction_included_in_hse06_ev": 0.33, "bonds_of_the_added_Ti": "O at 2.07, O at 2.12, O at 2.15, O at 2.17, O at 2.27, O at 2.44 Å", "atoms_with_most_spin": [{"atom": "Ti109", "spin": 0.87}], "unpaired_electrons_tried_in_either_method": [1, 3], "starts": {"HSE06": 1, "r²SCAN": 14}, "largest_force_ev_per_angstrom": 0.018, "relaxed_positions_of_atoms_that_moved_over_0.15_angstrom": {"Hf4": [5.77, 4.5, 1.49], "Hf13": [2.8, 8.99, 8.21], "Hf24": [1.53, 8.77, 3.66], "Hf25": [3.65, 6.6, 10.66], "Hf26": [1.49, 0.22, 6.38], "Hf27": [8.74, 7.77, 9.3], "Hf33": [1.13, 0.18, 1.15], "O37": [5.35, 9.93, 0.47], "O38": [5.3, 6.47, 1.07], "O44": [10.54, 1.72, 5.76], "O50": [7.6, 5.4, 1.09], "O53": [2.43, 0.66, 8.16], "O56": [1.75, 4.72, 1.72], "O66": [2.98, 1.68, 6.02], "O67": [9.64, 9.4, 8.37], "O70": [3.04, 0.5, 1.6], "O76": [9.43, 9.68, 5.48], "O78": [4.39, 10.1, 8.55], "O79": [1.64, 8.27, 5.66], "O80": [1.14, 10.61, 4.35], "O81": [3.42, 9.25, 3.03], "O85": [5.78, 8.4, 2.81], "O86": [1.21, 9.48, 1.65], "O92": [2.75, 8.41, 10.05], "O95": [10.54, 1.94, 8.5], "O101": [-0.38, 8.33, 3.25], "O102": [1.58, 6.88, 7.66], "Ti109": [3.36, 9.27, 0.96]}}, {"charge": "0", "unpaired_electrons": 0, "carriers": "on or beside the defect", "lowest_of_the_charges_tried_at_fermi_levels": "above 5.12 eV", "formation_energy_in_r2scan_ev": 1.42, "bonds_of_the_added_Ti": "O at 2.06, O at 2.15, O at 2.16, O at 2.23, O at 2.30, O at 2.70 Å", "other_minima": [{"uncorrected_energy_over_this_in_hse06_ev": -0.29, "unpaired_electrons": 2, "carriers": "some trapped elsewhere in the film"}, {"uncorrected_energy_over_this_in_hse06_ev": 0.3, "unpaired_electrons": 4, "carriers": "some away from the defect"}], "unpaired_electrons_tried_in_either_method": [0, 2, 4], "starts": {"HSE06": 3, "r²SCAN": 19}, "largest_force_ev_per_angstrom": 0.053, "relaxed_positions_of_atoms_that_moved_over_0.15_angstrom": {"Hf2": [6.38, 8.2, 0.93], "Hf13": [2.79, 9.12, 8.25], "Hf24": [1.5, 8.75, 3.69], "Hf25": [3.62, 6.66, 10.65], "Hf26": [1.47, 0.24, 6.38], "Hf33": [1.2, 0.11, 1.09], "O37": [5.32, 9.96, 0.49], "O38": [5.28, 6.48, 1.06], "O44": [10.55, 1.75, 5.72], "O50": [7.59, 5.4, 1.1], "O53": [2.44, 0.52, 8.19], "O76": [9.4, 9.64, 5.51], "O78": [4.46, 10.09, 8.54], "O79": [1.64, 8.28, 5.69], "O80": [1.13, 10.6, 4.39], "O85": [5.75, 8.43, 2.81], "O86": [1.19, 9.46, 1.7], "O92": [2.67, 8.41, 10.02], "O95": [10.58, 1.92, 8.44], "O102": [1.53, 6.81, 7.64], "Ti109": [3.38, 9.21, 1.04]}}]}